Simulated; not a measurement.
{"formula": "Cs2ScInBr6", "space_group": "R-3", "property": "relaxed structure and formation energy", "method": {"name": "r²SCAN+rVV10", "program": "dft"}, "notes": ["The hull is built from a list of measured and predicted phases of these elements, in the same method. Most of those were relaxed by a learned potential and then loosely by DFT, which in a few left the potential's cell as it was.", "In our tests the cohesive energies of 22 transition metals missed by 0.4 eV per atom on average, and a compound carries its elements' errors in proportion.", "The formation energy is relative to bcc Cs, hcp Sc (ferromagnetic in r²SCAN+rVV10, unlike the real metal; the moments lower that metal by about 40 meV per Sc atom), fcc In and solid Br₂.", "The gap of a halide in r²SCAN+rVV10 is typically 25 to 35% too narrow, by our tests."], "values": {"formation_energy_eV_per_atom": -1.781, "energy_above_hull_meV_per_atom": 34, "cohesive_energy_eV_per_atom": 3.51, "band_gap_eV": 2.37, "gap_is_direct": true, "least_direct_gap_eV": 2.37, "density_g_per_cm3": 4.09, "volume_Å3_per_atom": 36.79, "magnetic_order": "none", "dimensions_of_bonding": 3, "is_polar": false, "nearest_neighbours_Å": {"Sc–Br": 2.65, "In–Br": 3.13, "Cs–Br": 3.67}, "neighbours": {"Cs": "9 Br (3 at 3.67, 3 at 3.88 and 3 at 4.05 Å) [3 more Br at 4.59 Å]", "Sc": "6 Br at 2.65 Å [ScBr₆ octahedron]", "In": "6 Br at 3.13 Å [InBr₆ octahedron, angles 84 to 96°]", "Br": "1 Sc at 2.65 Å, 1 In at 3.13 Å (Sc–Br–In 161°) and 3 Cs (1 at 3.67, 1 at 3.88 and 1 at 4.05 Å)"}, "lowest_mixture_of_other_formulas": [{"formula": "Cs3Sc2Br9", "space_group": "P6_3/mmc", "share_of_atoms": 0.7, "formation_energy_eV_per_atom": -2.08, "structure_is_from": "the Materials Project"}, {"formula": "Cs3In2Br9", "space_group": "P6_3/mmc", "share_of_atoms": 0.233, "formation_energy_eV_per_atom": -1.537, "structure_is_from": "Alexandria"}, {"formula": "In", "share_of_atoms": 0.067}], "energy_above_that_mixture_meV_per_atom": 34}, "structure": {"cell": {"a": 8.244, "c": 18.753}, "sites": [["Cs", "6c", 0, 0, 0.2525], ["Sc", "3a", 0, 0, 0], ["In", "3b", 0, 0, 0.5], ["Br", "18f", 0.0364, 0.4617, 0.7476]], "relaxed_in": "r²SCAN+rVV10", "before_relaxation": {"source": "a calculated one from the Open Quantum Materials Database", "space_group": "R-3", "cell": {"a": 8.38, "c": 19.075}, "sites": [["Cs", "6c", 0, 0, 0.2513], ["Sc", "3a", 0, 0, 0], ["In", "3b", 0, 0, 0.5], ["Br", "18f", 0.0407, 0.4564, 0.747]]}}, "notes_on_the_results": {"notes": ["DFT reaches this structure both by itself and after a learned potential has taken the relaxation's first steps. No distortion of lower symmetry was looked for, except any that an order of spins or orbitals brings, so the crystal may be unstable against one.", "Through its 6 Br, Sc shares corners with 6 In. Through its 6 Br, In shares corners with 6 Sc. That count leaves out Cs.", "Another structure of this formula, one from the Materials Project in space group Fm-3m, lies 5 meV per atom above the crystal, which counts as a tie, and has nearly the same volume.", "No moments survive from a start with parallel spins.", "The band gap is direct, at the zone-boundary point k = (0.5, 0, 0.5). The conduction bands are as low at the zone-boundary point k = (0, 0, 1.5), to within 0.01 eV. Here k is in the reciprocal axes of the conventional cell."], "on_the_method": {"known_error": "On compounds with a large volume per atom in our tests, it missed measured formation enthalpies by 0.06 eV per atom and volumes by 1.7% on average. Its competing phases and elements may have used any of our builds. Put on one zero, their energies agreed within 0.13 meV per atom in nine of ten, but about one magnetic run in fifty ended in another state."}}, "run_times": {"relaxation_and_ground_state": ["The learned potential PET-MAD, first guess at the structure, which DFT may not use (10 atoms): 13 s on 4 vCPUs (AMD EPYC).", "r²SCAN+rVV10 single point, 2 runs (10 atoms, 3×3×3 k-mesh, spin-polarised): 16 to 20 s each on 4 vCPUs (Intel Xeon).", "r²SCAN+rVV10 relaxation, 2 runs (10 atoms): 11 s (16 k-points, 4 steps) and 26 s (3×3×3 k-mesh, 6 steps) on 4 vCPUs (Intel Xeon).", "r²SCAN+rVV10 relaxation (10 atoms, 5×5×5 k-mesh, 2 steps): 4 s on 16 vCPUs (AMD EPYC).", "r²SCAN+rVV10 single point with band energies (10 atoms, 3×3×3 k-mesh, bands at 48 k-points): 4 s on 16 vCPUs (AMD EPYC).", "r²SCAN+rVV10 single point with band energies (10 atoms, 3×3×3 k-mesh, bands at 27 k-points): 13 s on 4 vCPUs (Intel Xeon).", "Together these used 8.7 vCPU-minutes."]}}